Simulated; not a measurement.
{"title": "Dissociative adsorption, on Mo(110), with half a layer of O in threefold hollows (2×1): H₂S dissociates at a bond to H", "sort": "dissociative adsorption", "process": "Steps of this sort occur in chemical vapour and atomic layer deposition. These molecules and this surface are one of many combinations that were calculated for comparison, and need not be a working process.", "equation": "H₂S → SH* + H*", "notation": "A star marks what is bound to the surface.", "surface": "Mo(110), with half a layer of O in threefold hollows (2×1)", "molecules": ["H₂S, hydrogen sulfide"], "series": [{"series": "on several surfaces: H₂S dissociates at a bond to H", "what_changes": "the surface", "here": "Mo(110), with half a layer of O in threefold hollows (2×1)"}, {"series": "on Mo(110), with half a layer of O in threefold hollows (2×1): HY dissociates at a bond to H", "what_changes": "the molecule HY", "here": "H₂S"}], "method": {"slab": "The slab was cut from the bulk crystal, with 4 atomic layers. The lowest 2 are held at the bulk's places. The cell has r²SCAN+rVV10's own lattice constants. The pattern of O is borrowed from W(110). For this record DFT relaxed all but the 32 held atoms of the slab's 72 (Mo₆₄O₈), in a periodic cell of 10.89 by 10.89 Å at 109° (1.12 nm²) that is 22.5 Å high.", "dft": "Plane-wave PAW DFT in our DFT code, with a cutoff of 540 eV (around which the plane waves fade out), a 3×3 mesh of k-points centred on Γ, Gaussian smearing of 0.2 eV and a dipole correction. Each gas is one molecule in a box, at the same cutoff. Structures were converged on r²SCAN+rVV10's own forces, to 0.03 eV/Å unless a doubt says otherwise, by our optimiser, in which a learned potential only chooses the next point. Each energy is then a single point with a search for lower electronic states, magnetic ones included. The values in rev-vdW-DF2 and RPBE are such single points on r²SCAN+rVV10's structures, and not those methods' own minima or saddles. RPBE has no dispersion term, so can put a state that dispersion binds, as it does a large adsorbed molecule, far too high.", "search": "Paths were searched with the potential PET-MAD (PET-MAD-S 1.6, learned from r²SCAN without spin), with D3(BJ) added. From 8 choices of reacting atoms it relaxed 217 poses with the bonds half made, tried to climb from 32 of them to saddles, and drove the bonds from 20 other starts, and found 36 paths, repeats included. The choices were of these sorts: with the molecule's H brought to an O atom bonded to three Mo, and its S to a Mo atom bonded to ten Mo and one O; with the molecule's H brought to an O atom bonded to three Mo, and its S to a Mo atom bonded to ten Mo and two O; over one Mo atom; with the molecule's H brought to a Mo atom bonded to ten Mo and one O, and its S to a Mo atom bonded to ten Mo and one O; with the molecule's H brought to a Mo atom bonded to ten Mo and two O, and its S to a Mo atom bonded to ten Mo and one O; with the molecule's H brought to a Mo atom bonded to ten Mo and one O, and its S to a Mo atom bonded to ten Mo and two O. A second learned potential made 162 further searches for saddles and relaxed 200 poses of the adsorbed gas. 10 of the lowest paths were then tried in DFT. The record gives one that runs downhill from the gas if there is one, and otherwise the lowest, preferring those without side reactions. Each saddle has a negative curvature in DFT, and was followed down on both sides. A lower path, or another reaction altogether, may exist. Any barrier between the gas and the path's start wasn't searched for in DFT.", "zero_point_terms": "They are harmonic, from the vibrations of 8 atoms at and around the reacting bonds, with all the others held. Each is for r²SCAN+rVV10's own states, and needn't suit a method whose value is between others.", "warnings": "The optimiser's points go through the program's interface for dynamics, which can warn of a trajectory's energy whenever the search jumps to an unrelated structure. A real change of electronic state at a given structure shows against its single point, and is then listed as a doubt."}, "known_errors": ["This sort of step missed our check against measurements. Against 10 barriers from the gas to the dissociation of H₂, CH₄ and NH₃ on elemental metals, derived from experiments, r²SCAN+rVV10 was off by 0.34 eV on average (55% of their mean size), and too low in 9. Of 24 differences over 0.3 eV between those cases, r²SCAN+rVV10 had the right sign in 24, and was off by 0.26 eV (35%) on average. Most of the references are for a rigid face, where ours relaxes. That of H₂ on Ru is on the way in from the gas, where ours is a later saddle. No precursor was checked.", "In 97 random steps of this kind, searched with one potential, a second search with twice the tries found a path more than 0.1 eV lower, or one with no barrier, in 16, where barriers averaged 0.9 eV. Three slower ones hadn't ended, and neither search can find a mechanism that wasn't among its routes.", "On our structures, mostly of non-metals, VASP's single points repeated 133 of r²SCAN+rVV10's barriers to 0.008 eV on average (1% of their mean size), and 159 reaction energies to 0.012 eV (1%). A finer k-mesh moved such values by under 0.01 eV on average (under 1%), and by 0.17 eV at most.", "Energies are electronic ones, extrapolated to no smearing, with no zero-point, thermal or entropy terms and no spin–orbit coupling. They hold for this slab and coverage, and the slab's size wasn't varied for this case."], "reacting_bonds": {"site_and_mechanism": "with the molecule's H brought to an O atom bonded to three Mo, and its S to a Mo atom bonded to ten Mo and two O", "bonds_to_break": ["H74–S73"], "pairs_that_the_search_drew_together": ["H74–O65", "S73–Mo61"]}, "outcome": "One saddle was found on the path.", "values": [{"quantity": "barrier", "definition": "The energy of the saddle less that of the adsorbed complex. The path itself starts 0.08 eV above the latter, and no barrier between those two was calculated.", "eV": {"r²SCAN+rVV10": 0.21, "rev-vdW-DF2": 0.21, "RPBE": 0.27}, "agreement": "The slab's 2 methods with dispersion span 0.00 eV, or 0% of r²SCAN+rVV10's value.", "zero_point_term_to_add_eV": {"r²SCAN+rVV10": -0.1}}, {"quantity": "saddle's energy from the gas", "definition": "The energy of the saddle less that of the reactants apart. It's negative where the saddle lies below the gas's level.", "eV": {"r²SCAN+rVV10": -0.6, "rev-vdW-DF2": -0.52, "RPBE": 0.16}, "agreement": "The slab's 2 methods with dispersion agree on the sign, and span 0.08 eV, or 13% of r²SCAN+rVV10's value. RPBE, without dispersion, has the opposite sign to r²SCAN+rVV10.", "zero_point_term_to_add_eV": {"r²SCAN+rVV10": -0.01}}, {"quantity": "reverse barrier", "definition": "The energy of the saddle less that of the path's end.", "eV": {"r²SCAN+rVV10": 0.77, "rev-vdW-DF2": 0.68, "RPBE": 0.63}, "agreement": "The slab's 2 methods with dispersion span 0.09 eV, or 12% of r²SCAN+rVV10's value.", "zero_point_term_to_add_eV": {"r²SCAN+rVV10": -0.16}}, {"quantity": "adsorption energy", "definition": "The energy of the adsorbed complex less that of the reactants apart. It's negative where the gas binds, before it reacts. Only places near the reacting sites were searched.", "eV": {"r²SCAN+rVV10": -0.81, "rev-vdW-DF2": -0.73, "RPBE": -0.11}, "agreement": "The slab's 2 methods with dispersion agree on the sign, and span 0.08 eV, or 10% of r²SCAN+rVV10's value. RPBE, without dispersion, has the same sign as r²SCAN+rVV10.", "zero_point_term_to_add_eV": {"r²SCAN+rVV10": 0.08}}, {"quantity": "reaction energy", "definition": "The energy of the path's end less that of the reactants apart. It's negative where the step releases energy. The product is the minimum in which this path ends, and may not be the lowest.", "eV": {"r²SCAN+rVV10": -1.37, "rev-vdW-DF2": -1.2, "RPBE": -0.47}, "agreement": "The slab's 2 methods with dispersion agree on the sign, and span 0.17 eV, or 12% of r²SCAN+rVV10's value. RPBE, without dispersion, has the same sign as r²SCAN+rVV10.", "zero_point_term_to_add_eV": {"r²SCAN+rVV10": 0.15}}, {"quantity": "reaction energy to the lowest product found", "definition": "The same equation's energy, to the lowest product of a separate search over sites and conformers, which a learned potential proposed and DFT relaxed. No path to that product was calculated. This case's series take this value. Its route or site, before it relaxed: over one Mo atom. In it S73 is bonded to H75, Mo50, Mo49 and Mo61; H74 is bonded to Mo52, Mo49 and Mo64.", "eV": {"r²SCAN+rVV10": -2.04, "rev-vdW-DF2": -1.84, "RPBE": -1.02}, "agreement": "The slab's 2 methods with dispersion agree on the sign, and span 0.20 eV, or 10% of r²SCAN+rVV10's value. RPBE, without dispersion, has the same sign as r²SCAN+rVV10."}], "rate_constants": {"about": "log₁₀ of rates in s⁻¹ over one saddle at one site, by harmonic transition-state theory. Each takes its method's energies, and r²SCAN+rVV10's quantum vibrations of the atoms that the zero-point terms cover, with those under 50 cm⁻¹ raised to that. The spread is that of the methods with dispersion. It isn't the whole error, since tunnelling, other paths, anharmonic motion and the other atoms' entropy are left out. None is given where a barrier is too low for the theory, or from a molecule that the method binds by under 3kT. They haven't been checked against measurements, and aren't rates of growth or etching.", "tables": [{"of": "From the adsorbed complex over the saddle. The molecule can desorb instead, so this doesn't rank gases by how readily they react.", "rates": [{"celsius": 100, "log10_per_second": {"r²SCAN+rVV10": 10.9, "rev-vdW-DF2": 10.9, "RPBE": null}, "spread_in_decades": 0.0}, {"celsius": 200, "log10_per_second": {"r²SCAN+rVV10": 11.2, "rev-vdW-DF2": 11.2, "RPBE": null}, "spread_in_decades": 0.0}, {"celsius": 300, "log10_per_second": {"r²SCAN+rVV10": 11.5, "rev-vdW-DF2": 11.4, "RPBE": null}, "spread_in_decades": 0.1}, {"celsius": 400, "log10_per_second": {"r²SCAN+rVV10": 11.6, "rev-vdW-DF2": 11.6, "RPBE": null}, "spread_in_decades": 0.0}]}, {"of": "Backwards from the path's end over the saddle.", "rates": [{"celsius": 100, "log10_per_second": {"r²SCAN+rVV10": 4.8, "rev-vdW-DF2": 6.0, "RPBE": 6.7}, "spread_in_decades": 1.2}, {"celsius": 200, "log10_per_second": {"r²SCAN+rVV10": 6.6, "rev-vdW-DF2": 7.6, "RPBE": 8.1}, "spread_in_decades": 1.0}, {"celsius": 300, "log10_per_second": {"r²SCAN+rVV10": 7.8, "rev-vdW-DF2": 8.6, "RPBE": 9.1}, "spread_in_decades": 0.8}, {"celsius": 400, "log10_per_second": {"r²SCAN+rVV10": 8.6, "rev-vdW-DF2": 9.3, "RPBE": 9.7}, "spread_in_decades": 0.7}]}]}, "states": {"about": "All of these are r²SCAN+rVV10's, unless a key names another method. An atom's number is its place in the cell, and a bonded neighbour is any atom within about 1.3 times the sum of the covalent radii, which at a saddle can be a mere contact. Energies count from the surface before the step, with any arriving gas far away. An imaginary wavenumber is from DFT's curvature along a direction that the optimiser's model gave, so its size is a lower limit. Stiff vibrations are the harmonic ones above 1300 cm⁻¹, of the atoms around the reacting bonds alone. Where a molecule has no bound empty level, its LUMO is a state of its box. A d band's centre is taken from 10 eV below the Fermi level to 5 eV above. The dipole is the whole cell's, and is positive where its positive end is on top.", "in_order": [{"state": "the surface before the step", "is": "a minimum", "bonded_neighbours_Å": {"Mo61": "O72 2.04, O69 2.05, 10 Mo at 2.60 to 3.17", "O65": "Mo49 2.02, Mo54 2.04, Mo53 2.05"}, "bader_charges_e": {"Mo61": 0.62, "O65": -1.09}, "work_function_eV": 5.17, "d_band_centres_from_the_fermi_level_eV": {"Mo61": -0.45}, "dipole_e_Å": -0.25}, {"state": "the arriving gas", "is": "a molecule of H₂S", "lengths_Å": {"H74–S73": 1.34}, "stiff_vibrations_per_cm": [2703, 2716], "bonded_neighbours_Å": {"S73": "H75 1.34, H74 1.34", "H74": "S73 1.34"}, "bader_charges_e": {"S73": 0.05, "H74": -0.03}, "homo_lumo_gap_eV": {"r²SCAN+rVV10": 6.17}}, {"state": "the adsorbed complex", "is": "a minimum off the path, the lowest that was found with the gas whole, which may lie at another site", "energy_eV": -0.81, "lengths_Å": {"H74–S73": 1.35, "S73–Mo52": 2.63, "S73–Mo64": 3.26}, "stiff_vibrations_per_cm": [2612, 2631], "bonded_neighbours_Å": {"Mo52": "O68 2.11, 10 Mo at 2.60 to 3.23, S73 2.63", "Mo64": "O72 2.04, O71 2.06, 10 Mo at 2.60 to 3.20", "S73": "H74 1.35, H75 1.35, Mo52 2.63", "H74": "S73 1.35"}, "bader_charges_e": {"Mo52": 0.45, "Mo64": 0.63, "S73": 0.03, "H74": 0.04, "sum over the atoms from the gas": 0.12}, "work_function_eV": 4.58, "dipole_e_Å": 0.12, "other_bonds_since_the_reactants": "Mo52–S73 formed"}, {"state": "the path's start", "is": "a minimum", "energy_eV": -0.73, "lengths_Å": {"H74–S73": 1.35, "H74–O65": 2.27, "S73–Mo61": 3.09}, "other_bonds_since_the_reactants": "Mo49–S73 formed"}, {"state": "the saddle", "is": "a saddle", "energy_eV": -0.6, "lengths_Å": {"H74–S73": 1.5, "H74–O65": 1.42, "S73–Mo61": 2.88}, "imaginary_wavenumber_per_cm": 721, "stiff_vibrations_per_cm": [2582], "bonded_neighbours_Å": {"Mo61": "O69 2.04, O72 2.07, 10 Mo at 2.57 to 3.18, S73 2.88", "O65": "Mo53 2.04, Mo54 2.05, Mo49 2.18", "S73": "H75 1.35, H74 1.50, Mo49 2.63, Mo61 2.88", "H74": "S73 1.50"}, "bader_charges_e": {"Mo61": 0.71, "O65": -1.14, "S73": -0.3, "H74": 0.36, "sum over the atoms from the gas": 0.08}, "work_function_eV": 4.78, "dipole_e_Å": -0.01, "other_bonds_since_the_reactants": "Mo49–S73 formed"}, {"state": "the path's end", "is": "a minimum", "energy_eV": -1.37, "lengths_Å": {"H74–S73": 2.79, "H74–O65": 0.97, "S73–Mo61": 2.5}, "stiff_vibrations_per_cm": [2524, 3742], "bonded_neighbours_Å": {"Mo61": "O69 2.06, O72 2.10, S73 2.50, 10 Mo at 2.58 to 3.21", "O65": "H74 0.97, Mo53 2.09, Mo54 2.14, Mo49 2.22", "S73": "H75 1.36, Mo49 2.46, Mo61 2.50", "H74": "O65 0.97"}, "bader_charges_e": {"Mo61": 0.79, "O65": -1.23, "S73": -0.44, "H74": 0.63, "sum over the atoms from the gas": 0.19}, "work_function_eV": 4.7, "dipole_e_Å": 0.04, "other_bonds_since_the_reactants": "Mo49–S73 formed"}]}, "structures": {"about": "Positions in Å of the reacting groups and the atoms that hold them, with the vacuum along +z. The slab is periodic in its plane, so two bonded atoms may be printed a cell apart. The minima and saddles are r²SCAN+rVV10's.", "the path's start": "Mo49 3.50 5.18 12.76; Mo53 6.37 5.10 12.69; Mo54 5.47 7.67 12.68; Mo61 0.89 5.10 12.67; O65 5.05 6.09 13.85; S73 2.60 5.24 15.25; H74 3.76 5.77 15.69; H75 2.91 3.99 15.67", "the saddle": "Mo49 3.50 5.16 12.67; Mo53 6.38 5.10 12.71; Mo54 5.46 7.67 12.69; Mo61 0.93 5.12 12.73; O65 5.04 6.07 13.91; S73 2.54 5.48 15.09; H74 3.98 5.85 14.83; H75 2.81 4.24 15.56", "the path's end": "Mo49 3.52 5.15 12.76; Mo53 6.41 5.10 12.69; Mo54 5.47 7.70 12.66; Mo61 0.93 5.13 12.78; O65 5.11 6.08 14.00; S73 2.27 5.47 14.86; H74 4.99 6.12 14.96; H75 2.18 4.23 15.41"}, "run_times": ["search for the step's paths with the learned potential PET-MAD and D3(BJ) (75 atoms): 1,388 s on 16 vCPUs (Intel Xeon).", "first guesses at the step's saddles with the learned potential PET-MAD and D3(BJ) (75 atoms): 293 s on 16 vCPUs (AMD EPYC).", "searches for saddles and their ends with a learned potential, and not DFT, 3 runs (75 atoms): 17 to 93 s each on one shared H100.", "turning groups about their bonds, with no energies: 2 s on 4 vCPUs (Intel Xeon).", "relaxations with a learned potential, and not DFT, 2 runs (75 atoms): 20 to 25 s each on one shared H100.", "checks of the proposed structures with the learned potential PET-MAD and D3(BJ), 2 runs (75 atoms): 20 to 72 s each on 8 vCPUs (AMD EPYC).", "r²SCAN+rVV10 relaxation in our DFT code, with the learned potential PET-MAD choosing the steps, 8 runs (72 to 75 atoms): 117 to 317 s each on 16 vCPUs (AMD EPYC, Intel Xeon, Intel Xeon 6975P-C).", "r²SCAN+rVV10 single point in our DFT code, with a search for lower electronic states, 11 runs (72 to 75 atoms): 570 to 1,355 s each on 16 vCPUs (AMD EPYC, AMD EPYC 9R45, Intel Xeon).", "r²SCAN+rVV10 relaxation of a molecule in our DFT code, with the learned potential PET-MAD choosing the steps (3 atoms): 14 s on 8 vCPUs (AMD EPYC).", "r²SCAN+rVV10 single point of a molecule in our DFT code, with a search for lower electronic states (3 atoms): 20 s on 8 vCPUs (AMD EPYC).", "r²SCAN+rVV10 search for saddles and their ends in our DFT code, with the learned potential PET-MAD choosing the steps (75 atoms): 3,471 s on 16 vCPUs (AMD EPYC).", "search for the lowest product with the learned potential PET-MAD and D3(BJ) (75 atoms): 279 s on 16 vCPUs (AMD EPYC).", "rev-vdW-DF2 single point in our DFT code, with a search for lower electronic states, 2 runs (72 to 75 atoms): 271 to 599 s each on 16 vCPUs (AMD EPYC, Intel Xeon).", "RPBE single point in our DFT code, with a search for lower electronic states, 2 runs (72 to 75 atoms): 362 s each on 16 vCPUs (AMD EPYC, Intel Xeon).", "rev-vdW-DF2 single point of a molecule in our DFT code, with a search for lower electronic states (3 atoms): 12 s on 8 vCPUs (AMD EPYC).", "RPBE single point of a molecule in our DFT code, with a search for lower electronic states (3 atoms): 6 s on 8 vCPUs (AMD EPYC).", "rev-vdW-DF2 single points on 3 structures in our DFT code, with a search for lower electronic states (75 atoms): 1,015 s on 16 vCPUs (AMD EPYC).", "RPBE single points on 3 structures in our DFT code, with a search for lower electronic states (75 atoms): 763 s on 16 vCPUs (AMD EPYC).", "r²SCAN+rVV10 force constants by finite differences in our DFT code, 4 runs (72 to 75 atoms): 1,851 to 4,474 s each on 16 vCPUs (AMD EPYC, Intel Xeon).", "r²SCAN+rVV10 force constants by finite differences in our DFT code (3 atoms): 31 s on 8 vCPUs (AMD EPYC)."]}